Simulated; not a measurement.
{"formula": "Cs2PtO2", "space_group": "I4/mmm", "property": "phonon spectrum", "method": {"name": "harmonic phonons by finite displacements in r²SCAN+rVV10", "program": "The DFT code for the forces and phonopy 4.13 for the interpolation, with our own scripts for the force constants and sums", "known_error": "In our tests of r²SCAN on magnetic insulators, mostly with a U, the highest optical frequency at Γ, without any longitudinal shift, was typically 1% from the measured one and at worst 35% (17 crystals), and the entropy, which lacks the spins' part, up to 22% too low (4)."}, "notes": ["The force constants are from frozen waves at 6 distinct wavevectors, on a superlattice that is at least 8 Å across.", "Its magnetic state has less symmetry than its space group, as has any distortion that comes with it, which can split modes, and where it makes two kinds of one named point, the softer is listed.", "The LO–TO splitting is from Born charges and ε∞ found by perturbation theory with PBEsol+U, on the crystal as relaxed in PBEsol+U, with a U of 2.5 eV on Pt, so the longitudinal modes and the highest frequency are less sure than the rest.", "On a superlattice under 10 Å across the displacements may be off by 5% or more, since it has few of the long waves on which they rest.", "The sums over the modes are given whether or not the crystal survives to each temperature, and leave out anharmonicity, thermal expansion and the spins' part.", "An instability between the calculated wavevectors could be missed, as could a weak one to a uniform strain.", "The Debye temperature is that of a Debye spectrum with the same mean frequency, and can lie far from the usual one, which rests on the sound waves.", "The dispersion's lines are in the reciprocal axes of the conventional cell, and run from Γ up to the wave that doubles the primitive cell. A point with * is interpolated, which is least sure for the lowest branches, and can make a real mode imaginary. At ζ = 0 the longitudinal modes have their shift for that direction. On a superlattice under 10 Å across, a low mode with * can be off by half or more, as one was in our test of HfVGe. The moments make some equivalent directions unlike. Each line is only one of those, and its indices don't say which.", "Wavevectors q are in the reciprocal axes of the conventional cell.", "The values leave out spin–orbit coupling.", "The remaining notes are on the crystal's structure and ground state.", "Without a U, the gap in r²SCAN+rVV10 of a compound with moments on an open d shell can be several times too narrow.", "With spin–orbit coupling a gap in r²SCAN+rVV10 is usually too narrow, so it needn't be nearer the real one than the gap without.", "The magnetic orders were compared without spin–orbit coupling, which is strong on Pt, and can change which is lowest.", "r²SCAN+rVV10 can choose the wrong magnetic order, or give one to a crystal that really has none."], "structure": {"cell": {"a": 4.414, "c": 13.782}, "sites": [["Cs", "4e", 0, 0, 0.3524], ["Pt", "2a", 0, 0, 0], ["O", "4e", 0, 0, 0.1336]], "relaxed_in": "r²SCAN+rVV10", "starting_structure": "a calculated one, made by putting other elements into a structure from the Materials Project or the Crystallography Open Database and relaxing it with the learned potential PET-OMat"}, "values": {"has_imaginary_modes": false, "highest_frequency_cm-1": 781, "optical_frequencies_at_gamma_cm-1": [47, 47, 79, 80, 80, 80, 129, 129, 226, 226, 721, 775], "frequencies_at_zone_boundary_cm-1": {"q = (0, 0, 1)": [22, 22, 35, 35, 66, 72, 82, 83, 83, 127, 128, 228, 228, 765, 781], "q = (1/2, 1/2, 0)": [26, 40, 44, 50, 69, 70, 73, 85, 89, 130, 133, 227, 231, 720, 772], "q = (1/2, 0, 1/2)": [39, 56, 57, 58, 62, 63, 77, 85, 90, 136, 172, 230, 248, 720, 772]}, "dispersion_cm-1": {"(ζ, 0, 0)": {"ζ = 0": [0, 0, 0, 47, 47, 79, 80, 80, 105, 129, 129, 226, 245, 721, 775], "ζ = 1/4*": [20, 33, 44, 54, 58, 73, 75, 83, 102, 132, 149, 228, 248, 717, 774], "ζ = 1/2*": [42, 57, 58, 58, 59, 63, 76, 86, 90, 136, 172, 230, 248, 720, 772], "ζ = 3/4*": [39, 46, 47, 50, 61, 73, 77, 78, 87, 131, 155, 229, 237, 743, 773], "ζ = 1": [22, 22, 35, 35, 66, 72, 82, 83, 83, 127, 128, 228, 228, 765, 781]}, "(ζ, ζ, 0)": {"ζ = 0": [0, 0, 0, 47, 47, 79, 80, 80, 105, 129, 129, 226, 245, 721, 775], "ζ = 1/8*": [14, 14, 37, 53, 54, 76, 80, 81, 101, 134, 136, 228, 245, 719, 775], "ζ = 1/4*": [24, 27, 57, 61, 61, 72, 82, 84, 89, 140, 144, 231, 241, 717, 774], "ζ = 3/8*": [26, 37, 53, 56, 67, 75, 77, 84, 85, 135, 139, 229, 235, 718, 773], "ζ = 1/2": [26, 40, 44, 50, 69, 70, 73, 85, 89, 130, 133, 227, 231, 720, 772]}, "(0, 0, ζ)": {"ζ = 0": [0, 0, 0, 47, 47, 80, 80, 80, 107, 129, 129, 226, 226, 772, 775], "ζ = 1/4*": [7, 7, 21, 46, 46, 79, 80, 80, 105, 128, 129, 226, 226, 770, 776], "ζ = 1/2*": [13, 13, 40, 42, 42, 76, 81, 81, 99, 128, 128, 227, 227, 768, 779], "ζ = 3/4*": [19, 19, 37, 37, 57, 73, 82, 82, 90, 127, 128, 227, 227, 766, 780], "ζ = 1": [22, 22, 35, 35, 66, 72, 82, 83, 83, 127, 128, 228, 228, 765, 781]}}, "density_of_states": {"bin_width_cm-1": 40, "percent_of_modes": [9, 36, 15, 12, 2, 10, 3, 0, 0, 0, 0, 0, 0, 0, 0, 0, 0, 2, 4, 7]}, "mean_frequency_cm-1": 188, "mean_frequency_by_element_cm-1": {"Cs": 64, "Pt": 100, "O": 354}, "debye_temperature_of_the_mean_frequency_K": 360, "widest_gap_cm-1": 467, "branch_groups": [{"branches": 9, "range_cm-1": [0, 107], "kinetic_energy_percent": {"Cs": 66, "Pt": 30}}, {"branches": 2, "range_cm-1": [127, 172], "kinetic_energy_percent": {"O": 95}}, {"branches": 2, "range_cm-1": [226, 249], "kinetic_energy_percent": {"O": 92}}, {"branches": 2, "range_cm-1": [716, 781], "kinetic_energy_percent": {"O": 93}}], "zero_point_energy_meV_per_atom": 34.9, "vibrational_free_energy_meV_per_atom": {"50 K": 33, "100 K": 25, "200 K": -3, "298 K": -42, "600 K": -201, "1000 K": -471}, "vibrational_entropy_J_per_K_mol_atoms": {"50 K": 9.4, "100 K": 20.0, "200 K": 33.5, "298 K": 42.1, "600 K": 58.3, "1000 K": 70.8}, "isochoric_heat_capacity_J_per_K_mol_atoms": {"50 K": 12.6, "100 K": 17.7, "200 K": 20.8, "298 K": 22.3, "600 K": 24.0, "1000 K": 24.6}, "isochoric_specific_heat_at_298_K_J_per_g_K": 0.226, "mean_on_site_force_constant_N_per_m": {"Cs": 36, "Pt": 351, "O": 188}, "rms_displacement_along_one_axis_at_298_K_Å": {"Cs": 0.145, "Pt": 0.13, "O": 0.164}, "rms_displacement_along_one_axis_at_0_K_Å": {"Cs": 0.047, "Pt": 0.039, "O": 0.075}, "rms_displacement_by_axis_at_298_K_Å": {"Cs": {"c": 0.14, "perpendicular to c": 0.148}, "Pt": {"c": 0.129, "perpendicular to c": 0.13}, "O": {"c": 0.133, "perpendicular to c": 0.177}}}, "ground_state": {"method": "r²SCAN+rVV10", "program": "dft", "energy_above_hull_meV_per_atom": 0, "magnetic_order": "antiferromagnetic"}, "notes_on_the_results": {"notes": ["The optical frequencies at Γ are without the shift of the longitudinal modes, which takes none above the highest.", "The zone's boundary is listed only where a wave doubles the cell. The softest mode there has 47% of its kinetic energy on Pt and 46% on Cs, and moves the atoms mostly perpendicular to c.", "The forces are those of its calculated antiferromagnetic order at 0 K."]}, "run_times": {"this_property": ["r²SCAN+rVV10 single point, 49 runs (spin-polarised): from 8 s (10 atoms, 96 k-points) to 72 s (20 atoms, 48 k-points) on 16 vCPUs, summing to 30 min.", "PBEsol+U single point, 5 runs (10 atoms, spin-polarised): from 9 s (36 k-points) to 36 s (144 k-points) on 4 vCPUs (Intel Xeon), summing to 78 s.", "PBEsol+U search for the lowest filling of the orbitals, 2 runs (10 atoms, 12 k-points, spin-polarised, light settings): 6 to 7 s each on 4 vCPUs (Intel Xeon).", "PBEsol+U relaxation (10 atoms, 36 k-points, spin-polarised, 5 steps): 21 s on 4 vCPUs (Intel Xeon).", "PBEsol+U single point with band energies, 2 runs (10 atoms, 144 k-points, spin-polarised): 17 s (bands at 87 k-points) and 22 s (bands at 99 k-points) on 16 vCPUs (Intel Xeon).", "PBEsol+U DFPT permittivity and Born charges with their ground state (10 atoms, 108 k-points, further k-points of its own for the field's response, spin-polarised): 63 s on 16 vCPUs (Intel Xeon).", "phonopy, phonon spectrum and thermal properties from given force constants (5 atoms): 2 s on 4 vCPUs (Intel Xeon).", "phonopy, phonon density of states from given force constants (5 atoms): 2 s on 4 vCPUs (Intel Xeon).", "phonopy, phonon dispersion from given force constants (5 atoms): 1 s on 4 vCPUs (Intel Xeon).", "Together these used 8.6 vCPU-hours."]}}